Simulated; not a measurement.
{"formula": "BaCuScS3", "space_group": "Cmcm", "property": "point defect", "of": {"defect": "Ba vacancy"}, "method": {"name": "HSE06 supercell at one k-point, with the atoms held where r²SCAN left them after a search in PBEsol, and corrected for its size", "program": "VASP 6.6.1, with our DFT code for the band gap and the permittivities, and pydefect 0.10.1 for the correction", "known_error": "This sort of defect wasn't checked systematically, but donors' levels deeper than 0.1 eV were 0.3 eV from measured ones on average, and anion vacancies' 0.5 eV."}, "notes": ["Charges from +2 to −2 were calculated, in a supercell of 60 atoms whose images lie 9.8 Å apart. There, at one mean-value k-point, away from Γ, VASP relaxed 25 defect structures with PBEsol, and then, with r²SCAN, the best at each charge that the defect held. A relaxation stops, often at its first step in the second functional, once it is predicted to gain under 4 meV more in the first or 8 meV in the second, and that gain is counted. One that runs out of steps may have up to 50 meV left. The size correction (after Kumagai and Oba) uses a static permittivity of 13.6 to 19.8 by axis.", "At a charge of 0 or above, the vacancy's holes can bond the anions around it in many ways. So further starting structures brought those anions together, or moved one towards the empty site. The most promising new structures, if any, were also relaxed in r²SCAN, and count where it finds them clearly lower. A still lower one isn't ruled out.", "A shallow level's depth isn't the hybrid's own, since the model takes its mass and permittivity from the study in r²SCAN.", "The remaining notes are on the crystal's structure and ground state.", "r²SCAN puts Cu's and Ag's filled d levels too high, so such a compound's gap is typically 0.6 to 1.1 eV too narrow, and can close."], "caution": "Some of these results are doubtful; see the notes after them.", "values": {"host_band_gap_eV": 1.77, "stable_charges": [0, -1, -2], "transition_levels": [{"charges": "0/-1", "above_valence_band_eV": 0.03, "below_conduction_band_eV": 1.74, "kind": "shallow acceptor"}, {"charges": "-1/-2", "above_valence_band_eV": 0.13, "below_conduction_band_eV": 1.64, "kind": "shallow acceptor"}]}, "structure": {"cell": {"a": 3.894, "b": 13.446, "c": 9.804}, "sites": [["Ba", "4c", 0, 0.256, 0.25], ["Cu", "4c", 0, 0.5329, 0.25], ["Sc", "4a", 0, 0, 0], ["S", "4c", 0, 0.9375, 0.25], ["S", "8f", 0, 0.3732, 0.5544]], "relaxed_in": "r²SCAN", "starting_structure": "a calculated one from the Materials Project"}, "ground_state": {"method": "r²SCAN", "program": "our DFT code", "energy_above_hull_meV_per_atom": 0, "magnetic_order": "none"}, "notes_on_the_results": {"notes": ["VASP then ran HSE06 on three of the defect's structures and on the perfect cell, with the atoms held. Those are the states that were stable in r²SCAN or might become so, and the hybrid hasn't tested any other charge. The valence-band top is the perfect cell's highest level, moved by r²SCAN's step from its k-point to the true top, and the gap of 1.8 eV is HSE06's by our DFT code.", "As the Fermi level rises through the gap, the defect's charge goes from 0 to −1, then −2. (0/−1) is shallow: no deeper state of its hole was found, and a hydrogen-like model with a calculated band mass of 0.69 free-electron masses binds it by roughly 0.032 eV. (−1/−2) is shallow: no deeper state of its hole was found, and a hydrogen-like model with a calculated band mass of 0.69 free-electron masses binds it by roughly 0.13 eV. No positive state was found to be stable in the gap.", "Counting from the valence-band top, the study from r²SCAN's energies, in the same gap, has (0/−1) shallow, about 0.032 eV from the valence-band top by a hydrogen-like model; (−1/−2) shallow, about 0.13 eV from the valence-band top by a hydrogen-like model.", "At a charge of −2, its 8 nearest S (at first 3.12 to 3.38 Å away) move about 0.05 Å outwards, and its 3 nearest Cu (at first 3.58 to 3.72 Å away) move about 0.05 Å outwards.", "In HSE06 some of the charge is in a band at a charge of −1, so that state is left out.", "These further numbers aren't settled. A state at a charge of −1 isn't counted, since some of the charge is in a band. If it is counted, then by HSE06's own states, at 0, −1 and −2, (−1/−2) lies 0.16 eV above the valence-band top. The energy of so spread a hole depends on the cell. At its one k-point, the perfect crystal's highest filled level lies 0.21 eV below the valence-band top, and the hole gains up to 0.10 eV by exchange with itself."]}, "run_times": {"this_property": ["Our DFT code, r²SCAN single point (12 atoms, 48 k-points): 8 s on 4 vCPUs (AMD EPYC).", "Our DFT code, HSE06 single point with band energies (12 atoms, 81 k-points, bands at 1 k-point): 2.0 min on 16 vCPUs (AMD EPYC).", "Our DFT code, r²SCAN single point with band energies (12 atoms, 96 k-points, bands at 4 k-points): 14 s on 4 vCPUs (AMD EPYC).", "Our DFT code, r²SCAN DFPT Γ-point phonons, permittivity and Born charges with their ground state (12 atoms, 96 k-points, further k-points of its own for the field's response): 51 s on 16 vCPUs (AMD EPYC).", "pydefect, finite-size charge corrections, 20 runs: 2 to 3 s each on 4 vCPUs, summing to 45 s.", "Its runs, timed or not, include those on the perfect crystal, and the semilocal search for the defect's structures."]}}